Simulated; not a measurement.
{"formula": "Nb5Fe4P4", "space_group": "I4/m", "property": "Bader charges", "method": {"name": "r²SCAN, with Bader's analysis of the density", "program": "our DFT code", "known_error": "In our tests on over 100 crystals, our DFT code's and VASP's mean charges of an element differed by 0.01 e in the median, and by about 0.3 e at most, in perchlorates, where our DFT code's match a calculation with all the electrons."}, "notes": ["Sites are numbered by element in the order of the structure's list, and are given only where an element's atoms differ by 0.05 e or more.", "A Bader charge is not an oxidation state: in a salt it's usually smaller, and in an alloy it also counts how the atoms share the space.", "Our own script averages the atoms' charges, and gives any maximum of the density on a bond between two like atoms of a non-metal or metalloid to those atoms.", "Electrons between the atoms, as in an electride, count as an atom's unless the density has a maximum there.", "The remaining notes are on the crystal's structure and ground state.", "r²SCAN puts the magnetic metals Cr, Fe and Co too low in energy beside many of their compounds, so one that has been made can seem unstable, most of all where that element is among its competing phases.", "r²SCAN can give a metal moments that are too large, or that the real one lacks, and can choose the wrong order."], "values": {"mean_charges_e": {"Nb": 1.0, "Fe": 0.19, "P": -1.44}, "charges_of_unlike_sites_e": {"Nb1": 0.71, "Nb2": 1.07}, "mean_basin_volumes_Å3": {"Nb": 14.1, "Fe": 10.7, "P": 16.1}}, "structure": {"cell": {"a": 10.091, "c": 3.487}, "sites": [["Nb", "2a", 0, 0, 0], ["Nb", "8h", 0.3035, 0.3696, 0], ["Fe", "8h", 0.103, 0.5814, 0], ["P", "8h", 0.0569, 0.2533, 0]], "relaxed_in": "r²SCAN", "starting_structure": "a calculated one from the Open Quantum Materials Database"}, "ground_state": {"method": "r²SCAN", "program": "our DFT code", "energy_above_hull_meV_per_atom": 1, "magnetic_order": "antiferromagnetic"}, "run_times": {"this_property": ["Our DFT code, r²SCAN single point with Bader charges (26 atoms, 252 k-points, spin-polarised): 98 s on 16 vCPUs (AMD EPYC)."]}}